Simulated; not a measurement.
{"formula": "YScC", "space_group": "C2/m", "property": "one free layer's structure and bands, and the energy to peel it off the crystal", "method": {"name": "r²SCAN+rVV10", "program": "dft", "known_error": "Layers with moments or a Hubbard U are all but untested against measurement, and in our tests of r²SCAN+rVV10 on others its exfoliation energies lay within the wide scatter of measurements for three crystals and 35% under the one measurement for a fourth, and of gapless layers only graphene has been compared, whose work function it put 0.3 eV too low."}, "notes": ["The layer's values leave out spin–orbit coupling.", "The free layer keeps the order of spins that it has within the crystal, and no other was tried.", "r²SCAN can give a metal moments that the real one lacks, so the layer's may be false, and so may the bands that it has with them.", "The layer was relaxed with about 14 Å of vacuum between its images, keeping its symmetry, and wasn't tested for distortions or unstable vibrations. Its cell is converged to about 0.3% by its stress, with any steps made between relaxations in fixed cells.", "The space group and the ground state are the bulk crystal's, as are the sizes of the errors in the later notes, though their warnings about the method hold for the layer too."], "caution": "Some of these results are doubtful; see the notes after them.", "structure": {"free_layer": {"layer_group_in_its_standard_setting": "p2_1/m11", "cell": {"a": 3.449, "b": 5.944, "gamma": 90.0}, "columns": ["element", "x", "y", "height_Å"], "atoms": [["Y", 0.25, 0.9177, -1.4], ["Y", 0.75, 0.0823, 1.4], ["Sc", 0.75, 0.4127, -1.155], ["Sc", 0.25, 0.5873, 1.155], ["C", 0.25, 0.2591, -0.004], ["C", 0.75, 0.7409, 0.004]], "relaxed_in": "r²SCAN+rVV10"}, "bulk_crystal": {"cell": {"a": 11.889, "b": 3.486, "c": 5.985, "beta": 101.7}, "sites": [["Y", "4i", 0.1319, 0, 0.366], ["Sc", "4i", 0.352, 0, 0.1229], ["C", "4i", 0.2466, 0, 0.76]], "relaxed_in": "r²SCAN+rVV10", "starting_structure": "a calculated one from the Alexandria database"}}, "values": {"exfoliation_energy_meV_per_Å2": 125.7, "exfoliation_energy_meV_per_atom": 437, "layer_band_gap_eV": 0.0, "layer_states_at_fermi_level_per_eV_per_atom": 0.63, "layer_work_function_eV": 4.03, "layer_magnetic_order": "ferromagnetic", "layer_net_moment_μB_per_formula_unit": 0.11, "layer_thickness_between_outermost_nuclei_Å": 2.8, "layer_strain_when_freed_percent": {"least": -1.1, "greatest": -0.7}, "layer_spacing_in_the_crystal_Å": 5.82, "shortest_contact_between_layers_Å": 3.78}, "ground_state": {"method": "r²SCAN+rVV10", "program": "dft", "energy_above_hull_meV_per_atom": 12, "magnetic_order": "ferromagnetic", "kind_of_order_is_decided_in_this_method": false}, "notes_on_the_results": {"notes": ["The shortest contact between the crystal's layers is Y–Sc, which may be partly a chemical bond, unlike those in the van der Waals crystals of our tests.", "The remaining notes are on the crystal's structure and ground state.", "The magnetic order is undecided, since no order with opposed spins was tried. DFT often gives a metal weak moments that the real one lacks, so this one's may not be real."]}, "run_times": {"this_property": ["r²SCAN+rVV10 single point, 12 runs (6 atoms, spin-polarised): from 13 s (160 k-points, cell with vacuum) to 80 s (1,920 k-points) on 16 vCPUs (AMD EPYC), summing to 9.6 min.", "r²SCAN+rVV10 relaxation in a fixed cell, 4 runs (6 atoms, 160 k-points, spin-polarised, cell with vacuum): from 18 s to 29 s (both of those: 4 steps) on 16 vCPUs (AMD EPYC), summing to 94 s.", "r²SCAN+rVV10 single point with band energies (6 atoms, 160 k-points, bands at 170 k-points, spin-polarised, cell with vacuum): 22 s on 16 vCPUs (AMD EPYC).", "Together these used 3.1 vCPU-hours."]}}